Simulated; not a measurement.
{"series": "Core levels of the products of the adsorption of NbCl5 on the close-packed faces of bare metals", "what_changes": "the metal", "about": "These values are gathered from the members' own records, and the series may have further members that aren't given here. A pair of members is compared in the methods that have both. The methods disagree on it if two put it in opposite orders, each by more than any stated margin, and it's otherwise too close to tell if one is within that margin. Signs are counted likewise. A percentage is null where the mean size is within the margin. Agreement between methods doesn't show that they're right.", "quantities": [{"quantity": "Nb 3d5/2 binding energy from the Fermi level, in eV", "methods_and_checks": ["Plane-wave PAW DFT in VASP 6.6.1, as the difference of total energies with and without a core hole, corrected on a surface for the hole's periodic images. Each functional takes the same structure, which r²SCAN+rVV10 in our DFT code relaxed, mostly from a learned potential's proposal. Each element's binding energies are tied to one measured line, so the functionals' agreement on their size shows little, and it's their changes between members that test them. The runs have a frozen core, and on our test molecules r²SCAN's 2p shifts of Al, Si, P and S were on average 6 to 7% larger than all-electron PySCF's, by up to 0.6 eV, and some metals' were off by as large a share or more. A small shift whose initial- and final-state parts nearly cancel can be off by a larger one. A member with unlike atoms of an element gives the sort that its note names. Unless the quantity names an element, that atom can be of another element from one member to the next, as the one that binds comes first. Outside metals each face has its own zero, its vacuum level, so a change of binding energy between faces includes that of their potentials, and spectra wouldn't show it as it stands. Members can differ in their site and coverage, and their own records have the known errors."], "members": [{"member": "bare Mo(110)", "note": "3d5/2 of Nb in Cl2Nb, bonded to 2 Cl, and to 4 Mo of the surface; its sort is unchecked against measurements", "r²SCAN": 203.41, "RPBE": 203.28, "PBEsol": 203.28}, {"member": "bare Rh(111)", "note": "3d5/2 of Nb in Cl4Nb, bonded to 4 Cl, and to 3 Rh of the surface; its sort is unchecked against measurements", "r²SCAN": 204.71, "RPBE": 204.48, "PBEsol": 204.44}, {"member": "bare W(110)", "note": "3d5/2 of Nb in Cl2Nb, bonded to 2 Cl, and to 4 W of the surface; its sort is unchecked against measurements", "r²SCAN": 203.36, "RPBE": 203.24, "PBEsol": 203.24}], "agreement": {"margin": 0.1, "all methods": {"on_each_member's_sign": {"agree": 3, "disagree": 0}, "on_each_pair's_order": {"agree": 2, "disagree": 0, "too_close_to_tell": 1}}, "RPBE against r²SCAN": {"on_each_member's_sign": {"agree": 3, "disagree": 0}, "on_each_pair's_order": {"agree": 2, "disagree": 0, "too_close_to_tell": 1}, "mean_difference": -0.16, "mean_absolute_difference_as_percent_of_the_mean_size": 0.1, "mean_absolute_difference_in_changes_between_members_as_percent_of_their_mean_size": 8.1}, "PBEsol against r²SCAN": {"on_each_member's_sign": {"agree": 3, "disagree": 0}, "on_each_pair's_order": {"agree": 2, "disagree": 0, "too_close_to_tell": 1}, "mean_difference": -0.173, "mean_absolute_difference_as_percent_of_the_mean_size": 0.1, "mean_absolute_difference_in_changes_between_members_as_percent_of_their_mean_size": 11.1}}}, {"quantity": "shift from free NbCl5's Nb bonded to 5 Cl, in eV", "methods_and_checks": ["Plane-wave PAW DFT in VASP 6.6.1, as the difference of total energies with and without a core hole, corrected on a surface for the hole's periodic images. Each functional takes the same structure, which r²SCAN+rVV10 in our DFT code relaxed, mostly from a learned potential's proposal. Each element's binding energies are tied to one measured line, so the functionals' agreement on their size shows little, and it's their changes between members that test them. The runs have a frozen core, and on our test molecules r²SCAN's 2p shifts of Al, Si, P and S were on average 6 to 7% larger than all-electron PySCF's, by up to 0.6 eV, and some metals' were off by as large a share or more. A small shift whose initial- and final-state parts nearly cancel can be off by a larger one. A member with unlike atoms of an element gives the sort that its note names. Unless the quantity names an element, that atom can be of another element from one member to the next, as the one that binds comes first. Outside metals each face has its own zero, its vacuum level, so a change of binding energy between faces includes that of their potentials, and spectra wouldn't show it as it stands. Members can differ in their site and coverage, and their own records have the known errors."], "members": [{"member": "bare Mo(110)", "note": "3d5/2 of Nb in Cl2Nb, bonded to 2 Cl, and to 4 Mo of the surface; counted from free NbCl5's Nb bonded to 5 Cl; its sort is unchecked against measurements", "r²SCAN": -6.67, "RPBE": -6.45, "PBEsol": -6.12}, {"member": "bare Rh(111)", "note": "3d5/2 of Nb in Cl4Nb, bonded to 4 Cl, and to 3 Rh of the surface; counted from free NbCl5's Nb bonded to 5 Cl; its sort is unchecked against measurements", "r²SCAN": -4.87, "RPBE": -4.72, "PBEsol": -4.4}, {"member": "bare W(110)", "note": "3d5/2 of Nb in Cl2Nb, bonded to 2 Cl, and to 4 W of the surface; counted from free NbCl5's Nb bonded to 5 Cl; its sort is unchecked against measurements", "r²SCAN": -6.43, "RPBE": -6.25, "PBEsol": -5.97}], "agreement": {"margin": 0.1, "all methods": {"on_each_member's_sign": {"agree": 3, "disagree": 0}, "on_each_pair's_order": {"agree": 3, "disagree": 0}}, "RPBE against r²SCAN": {"on_each_member's_sign": {"agree": 3, "disagree": 0}, "on_each_pair's_order": {"agree": 3, "disagree": 0}, "mean_difference": 0.183, "mean_absolute_difference_as_percent_of_the_mean_size": 3.1, "mean_absolute_difference_in_changes_between_members_as_percent_of_their_mean_size": 3.9}, "PBEsol against r²SCAN": {"on_each_member's_sign": {"agree": 3, "disagree": 0}, "on_each_pair's_order": {"agree": 3, "disagree": 0}, "mean_difference": 0.493, "mean_absolute_difference_as_percent_of_the_mean_size": 8.2, "mean_absolute_difference_in_changes_between_members_as_percent_of_their_mean_size": 5.0}}}, {"quantity": "Cl 2p3/2 binding energy from the Fermi level, in eV", "methods_and_checks": ["Plane-wave PAW DFT in VASP 6.6.1, as the difference of total energies with and without a core hole, corrected on a surface for the hole's periodic images. Each functional takes the same structure, which r²SCAN+rVV10 in our DFT code relaxed, mostly from a learned potential's proposal. Each element's binding energies are tied to one measured line, so the functionals' agreement on their size shows little, and it's their changes between members that test them. The runs have a frozen core, and on our test molecules r²SCAN's 2p shifts of Al, Si, P and S were on average 6 to 7% larger than all-electron PySCF's, by up to 0.6 eV, and some metals' were off by as large a share or more. A small shift whose initial- and final-state parts nearly cancel can be off by a larger one. A member with unlike atoms of an element gives the sort that its note names. Unless the quantity names an element, that atom can be of another element from one member to the next, as the one that binds comes first. Outside metals each face has its own zero, its vacuum level, so a change of binding energy between faces includes that of their potentials, and spectra wouldn't show it as it stands. Members can differ in their site and coverage, and their own records have the known errors."], "members": [{"member": "bare Mo(110)", "note": "2p3/2 of Cl, bonded to 3 Mo of the surface; its sort is unchecked against measurements", "r²SCAN": 199.4, "RPBE": 199.42, "PBEsol": 199.46}, {"member": "bare Rh(111)", "note": "2p3/2 of Cl, bonded to 3 Rh of the surface; its sort is unchecked against measurements", "r²SCAN": 198.58, "RPBE": 198.66, "PBEsol": 198.73}, {"member": "bare W(110)", "note": "2p3/2 of Cl, bonded to 3 W of the surface; its sort is unchecked against measurements", "r²SCAN": 199.46, "RPBE": 199.5, "PBEsol": 199.54}], "agreement": {"margin": 0.1, "all methods": {"on_each_member's_sign": {"agree": 3, "disagree": 0}, "on_each_pair's_order": {"agree": 2, "disagree": 0, "too_close_to_tell": 1}}, "RPBE against r²SCAN": {"on_each_member's_sign": {"agree": 3, "disagree": 0}, "on_each_pair's_order": {"agree": 2, "disagree": 0, "too_close_to_tell": 1}, "mean_difference": 0.0467, "mean_absolute_difference_as_percent_of_the_mean_size": 0.0, "mean_absolute_difference_in_changes_between_members_as_percent_of_their_mean_size": 6.8}, "PBEsol against r²SCAN": {"on_each_member's_sign": {"agree": 3, "disagree": 0}, "on_each_pair's_order": {"agree": 2, "disagree": 0, "too_close_to_tell": 1}, "mean_difference": 0.0967, "mean_absolute_difference_as_percent_of_the_mean_size": 0.0, "mean_absolute_difference_in_changes_between_members_as_percent_of_their_mean_size": 10.2}}}, {"quantity": "shift from free NbCl5's Cl bonded to Nb, in eV", "methods_and_checks": ["Plane-wave PAW DFT in VASP 6.6.1, as the difference of total energies with and without a core hole, corrected on a surface for the hole's periodic images. Each functional takes the same structure, which r²SCAN+rVV10 in our DFT code relaxed, mostly from a learned potential's proposal. Each element's binding energies are tied to one measured line, so the functionals' agreement on their size shows little, and it's their changes between members that test them. The runs have a frozen core, and on our test molecules r²SCAN's 2p shifts of Al, Si, P and S were on average 6 to 7% larger than all-electron PySCF's, by up to 0.6 eV, and some metals' were off by as large a share or more. A small shift whose initial- and final-state parts nearly cancel can be off by a larger one. A member with unlike atoms of an element gives the sort that its note names. Unless the quantity names an element, that atom can be of another element from one member to the next, as the one that binds comes first. Outside metals each face has its own zero, its vacuum level, so a change of binding energy between faces includes that of their potentials, and spectra wouldn't show it as it stands. Members can differ in their site and coverage, and their own records have the known errors."], "members": [{"member": "bare Mo(110)", "note": "2p3/2 of Cl, bonded to 3 Mo of the surface; counted from free NbCl5's Cl bonded to Nb (the mean of 5 such atoms, at 205.83 eV in r²SCAN, which lie from 205.43 to 206.10); its sort is unchecked against measurements", "r²SCAN": -1.79, "RPBE": -1.85, "PBEsol": -1.63}, {"member": "bare Rh(111)", "note": "2p3/2 of Cl, bonded to 3 Rh of the surface; counted from free NbCl5's Cl bonded to Nb (the mean of 5 such atoms, at 205.83 eV in r²SCAN, which lie from 205.43 to 206.10); its sort is unchecked against measurements", "r²SCAN": -2.12, "RPBE": -2.09, "PBEsol": -1.82}, {"member": "bare W(110)", "note": "2p3/2 of Cl, bonded to 3 W of the surface; counted from free NbCl5's Cl bonded to Nb (the mean of 5 such atoms, at 205.83 eV in r²SCAN, which lie from 205.43 to 206.10); its sort is unchecked against measurements", "r²SCAN": -1.46, "RPBE": -1.54, "PBEsol": -1.38}], "agreement": {"margin": 0.1, "all methods": {"on_each_member's_sign": {"agree": 3, "disagree": 0}, "on_each_pair's_order": {"agree": 3, "disagree": 0}}, "RPBE against r²SCAN": {"on_each_member's_sign": {"agree": 3, "disagree": 0}, "on_each_pair's_order": {"agree": 3, "disagree": 0}, "mean_difference": -0.0367, "mean_absolute_difference_as_percent_of_the_mean_size": 3.2, "mean_absolute_difference_in_changes_between_members_as_percent_of_their_mean_size": 16.7}, "PBEsol against r²SCAN": {"on_each_member's_sign": {"agree": 3, "disagree": 0}, "on_each_pair's_order": {"agree": 3, "disagree": 0}, "mean_difference": 0.18, "mean_absolute_difference_as_percent_of_the_mean_size": 10.1, "mean_absolute_difference_in_changes_between_members_as_percent_of_their_mean_size": 33.3}}}, {"quantity": "shift from the substrate's own line, of a surface atom that the species has changed, in eV", "methods_and_checks": ["Plane-wave PAW DFT in VASP 6.6.1, as the difference of total energies with and without a core hole, corrected on a surface for the hole's periodic images. Each functional takes the same structure, which r²SCAN+rVV10 in our DFT code relaxed, mostly from a learned potential's proposal. Each element's binding energies are tied to one measured line, so the functionals' agreement on their size shows little, and it's their changes between members that test them. The runs have a frozen core, and on our test molecules r²SCAN's 2p shifts of Al, Si, P and S were on average 6 to 7% larger than all-electron PySCF's, by up to 0.6 eV, and some metals' were off by as large a share or more. A small shift whose initial- and final-state parts nearly cancel can be off by a larger one. A member with unlike atoms of an element gives the sort that its note names. Unless the quantity names an element, that atom can be of another element from one member to the next, as the one that binds comes first. Outside metals each face has its own zero, its vacuum level, so a change of binding energy between faces includes that of their potentials, and spectra wouldn't show it as it stands. Members can differ in their site and coverage, and their own records have the known errors."], "members": [{"member": "bare Mo(110)", "note": "3d5/2 of surface Mo bonded to 10 Mo, and to Cl of the species; its sort is unchecked against measurements", "r²SCAN": -0.15, "RPBE": -0.17, "PBEsol": -0.16}, {"member": "bare Rh(111)", "note": "3d5/2 of surface Rh bonded to 9 Rh, and to Nb of the species; its sort is unchecked against measurements", "r²SCAN": 0.14, "RPBE": 0.08, "PBEsol": 0.04}, {"member": "bare W(110)", "note": "4f7/2 of surface W bonded to 10 W, and to Cl of the species; its sort is unchecked against measurements", "r²SCAN": -0.13, "RPBE": -0.13, "PBEsol": -0.11}], "agreement": {"margin": 0.1, "all methods": {"on_each_member's_sign": {"agree": 2, "disagree": 0, "too_close_to_tell": 1}, "on_each_pair's_order": {"agree": 2, "disagree": 0, "too_close_to_tell": 1}}, "RPBE against r²SCAN": {"on_each_member's_sign": {"agree": 2, "disagree": 0, "too_close_to_tell": 1}, "on_each_pair's_order": {"agree": 2, "disagree": 0, "too_close_to_tell": 1}, "mean_difference": -0.0267, "mean_absolute_difference_as_percent_of_the_mean_size": 19.0, "mean_absolute_difference_in_changes_between_members_as_percent_of_their_mean_size": 20.7}, "PBEsol against r²SCAN": {"on_each_member's_sign": {"agree": 2, "disagree": 0, "too_close_to_tell": 1}, "on_each_pair's_order": {"agree": 2, "disagree": 0, "too_close_to_tell": 1}, "mean_difference": -0.03, "mean_absolute_difference_as_percent_of_the_mean_size": 31.0, "mean_absolute_difference_in_changes_between_members_as_percent_of_their_mean_size": 41.4}}}]}